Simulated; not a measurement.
{"formula": "La4O4S3", "space_group": "Amm2", "property": "band gap", "method": {"name": "HSE06, without phonons or spin–orbit coupling, but for the values that name the coupling", "program": "dft", "known_error": "In our tests on 150 semiconductors to which it gave 1 to 4 eV, HSE06 missed the measured gap by 0.3 eV on average, and was up to about 1 eV too narrow in ionic ones."}, "notes": ["Coordinates of k are in the reciprocal axes of the conventional cell."], "values": {"band_gap_eV": 3.39, "gap_type": "direct", "valence_top_at": "zone-boundary point k = (0.5, 0, 0)", "conduction_bottom_at": "zone-boundary point k = (0.5, 0, 0)", "least_direct_gap_eV": 3.39, "band_gap_with_spin_orbit_eV": 3.39}, "structure": {"cell": {"a": 8.478, "b": 4.038, "c": 12.91}, "sites": [["La", "2a", 0, 0, 0], ["La", "2b", 0.5, 0, 0.0188], ["La", "4c", 0.2349, 0, 0.6938], ["O", "2a", 0, 0, 0.5921], ["O", "2b", 0.5, 0, 0.6209], ["O", "4c", 0.2435, 0, 0.0922], ["S", "2a", 0, 0, 0.3158], ["S", "4c", 0.3732, 0, 0.3573]], "relaxed_in": "r²SCAN", "starting_structure": "a calculated one, made by putting other elements into a structure from the Materials Project or the Crystallography Open Database and relaxing it with the learned potential PET-OMat"}, "ground_state": {"method": "r²SCAN", "program": "dft", "energy_above_hull_meV_per_atom": 1, "band_gap_eV": 2.67, "magnetic_order": "none"}, "notes_on_the_results": {"notes": ["Spin–orbit coupling doesn't change the gap in r²SCAN on this structure, and so is taken not to change HSE06's."]}, "run_times": {"this_property": ["HSE06 single point with band energies (11 atoms, 48 k-points, bands at 1 k-point): 26 s on 16 vCPUs (AMD EPYC).", "r²SCAN+SOC single point with band energies (11 atoms, 48 k-points, with a search for the band edges over many further k-points): 44 s on 16 vCPUs (AMD EPYC).", "Together these used 19 vCPU-minutes.", "Of these, the runs added for a study of the band edges with spin–orbit coupling (methods run: r²SCAN+SOC) used 12 vCPU-minutes.", "A calculation may also rest on runs that weren't added for it."]}}